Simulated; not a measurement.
{"formula": "Cs2Bi(CO3)2", "space_group": "C2/m", "property": "relaxed structure and formation energy", "method": {"name": "r²SCAN", "program": "dft", "known_error": "On oxides and halides in our tests, it missed measured formation enthalpies by 0.07 eV per atom and volumes by 1% on average. Its competing phases and elements may have used any of our builds. Put on one zero, their energies agreed within 0.13 meV per atom in nine of ten, but about one magnetic run in fifty ended in another state."}, "notes": ["The values with spin–orbit coupling rest on a further run, with no atom moved and the spins started along c. All the others leave it out. In our tests on four compounds of Pb, formation energies lay 0.12 eV per atom below measured enthalpies on average without the coupling, and 0.03 below with it.", "The hull is built from a list of measured and predicted phases of these elements, in the same method. Most of those were relaxed by a learned potential and then loosely by DFT, which in a few left the potential's cell as it was.", "Without spin–orbit coupling, which lowers free atoms of Tl, Pb, Bi and Po, the cohesive energy is too high.", "A label such as O1 counts that element's sites, in the structure's order.", "Our list of phases has no other structure of this formula, so none was compared.", "Its gap is called direct or indirect in the zone of the magnetic cell, which is twice as large as the crystal's primitive cell and folds its bands.", "With spin–orbit coupling a gap in r²SCAN is usually too narrow, so it needn't be nearer the real one than the gap without.", "r²SCAN can choose the wrong magnetic order, or give one to a crystal that really has none."], "caution": "Some of these results are doubtful; see the notes after them.", "structure": {"cell": {"a": 12.275, "b": 5.215, "c": 7.318, "beta": 114.61}, "sites": [["Cs", "4i", 0.1866, 0, 0.6926], ["Bi", "2a", 0, 0, 0], ["C", "4i", 0.4914, 0, 0.7787], ["O", "4i", 0.4011, 0, 0.0888], ["O", "8j", 0.0652, 0.2857, 0.2885]], "relaxed_in": "r²SCAN", "before_relaxation": {"source": "a calculated one from the Alexandria database", "space_group": "C2/m", "cell": {"a": 12.868, "b": 5.457, "c": 7.341, "beta": 118.05}, "sites": [["Cs", "4i", 0.1922, 0, 0.6992], ["Bi", "2a", 0, 0, 0], ["C", "4i", 0.498, 0, 0.7719], ["O", "4i", 0.3905, 0, 0.1491], ["O", "8j", 0.0638, 0.2944, 0.2716]]}}, "values": {"formation_energy_eV_per_atom": -1.592, "energy_above_hull_meV_per_atom": 66, "cohesive_energy_eV_per_atom": 4.86, "band_gap_eV": 1.56, "gap_is_direct": false, "least_direct_gap_eV": 1.59, "density_g_per_cm3": 4.64, "volume_Å3_per_atom": 19.36, "magnetic_order": "antiferromagnetic", "kind_of_order_is_decided_in_this_method": true, "net_moment_μB_per_formula_unit": 0.0, "formation_energy_with_spin_orbit_eV_per_atom": -1.572, "band_gap_with_spin_orbit_eV": 1.23, "dimensions_of_bonding": 3, "is_polar": false, "nearest_neighbours_Å": {"C–O": 1.27, "Bi–O": 2.43, "Cs–O": 3.0}, "neighbours": {"Cs": "9 O at 3.00 to 3.48 Å", "Bi": "4 O at 2.43 Å [BiO₄ square, angles 76 to 104°]", "C": "3 O (1 at 1.27 and 2 at 1.30 Å)", "O1": "1 C at 1.27 Å and 3 Cs (1 at 3.00 and 2 at 3.46 Å)", "O2": "1 C at 1.30 Å, 1 Bi at 2.43 Å (C–O–Bi 106°) and 3 Cs (1 at 3.08, 1 at 3.19 and 1 at 3.48 Å)"}, "shortest_distances_of_other_pairs_Å": {"Cs–C": 3.53, "Cs–Bi": 3.82}, "lowest_mixture_of_other_formulas": [{"formula": "CsBi(CO3)2", "space_group": "P-1", "share_of_atoms": 0.606, "formation_energy_eV_per_atom": -1.606, "structure_is_by_analogy": true}, {"formula": "Cs2CO3", "space_group": "P2_1/c", "share_of_atoms": 0.364, "formation_energy_eV_per_atom": -1.882, "structure_is_from": "the Materials Project"}, {"formula": "Bi", "share_of_atoms": 0.03}], "energy_above_that_mixture_meV_per_atom": 66}, "notes_on_the_results": {"notes": ["DFT reaches this structure both by itself and after a learned potential has taken the relaxation's first steps. No distortion of lower symmetry was looked for, except any that an order of spins or orbitals brings, so the crystal may be unstable against one.", "The crystal's relaxation moved far from the starting structure.", "Through its 4 O, Bi shares corners with 4 C. Through its 3 O, C shares corners with 2 Bi. That count leaves out Cs.", "The formation energy is relative to bcc Cs, rhombohedral Bi, graphite and O₂ molecules.", "Where a spin is spread over several atoms, as here, the gap in r²SCAN was typically about half of HSE06's in our tests."]}, "run_times": {"relaxation_and_ground_state": ["The learned potential PET-MAD, first guess at the structure, which DFT may not use (11 atoms): 12 s on 4 vCPUs (Intel Xeon).", "r²SCAN single point, 10 runs: from 10 s (11 atoms, 36 k-points, light settings) to 22 s (22 atoms, 18 k-points, spin-polarised, light settings) on 4 vCPUs (Intel Xeon), summing to 2.4 min.", "r²SCAN single point, 5 runs (spin-polarised): from 3 s (22 atoms, 18 k-points, light settings) to 34 s (22 atoms, 120 k-points) on 16 vCPUs, summing to 72 s.", "r²SCAN relaxation, 3 runs (11 atoms, spin-polarised): from 6 s (50 k-points, 2 steps) to 20 s (50 k-points, 12 steps) on 16 vCPUs (Intel Xeon), summing to 41 s.", "r²SCAN single point with band energies, 3 runs (22 atoms, spin-polarised): from 10 s (18 k-points, bands at 13 k-points) to 41 s (120 k-points, bands at 83 k-points) on 16 vCPUs, summing to 74 s.", "r²SCAN+SOC single point with band energies, 2 runs (22 atoms, 18 k-points): 17 s (bands at 13 k-points) and 19 s (with a search for the band edges over many further k-points) on 16 vCPUs (AMD EPYC).", "Together these used 70 vCPU-minutes."]}}